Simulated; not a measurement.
{"film": "amorphous HfAl₂O₅", "gas": "H₂O", "method": "Plane-wave PAW DFT in VASP 6.6.1, at Γ, in fixed periodic cells with one neutral molecule or atom of the gas. The learned potential PET-MAD-S 1.6, with D3, proposed the sites and paths, and chose the optimiser's steps. Any structure here was then relaxed on r²SCAN+rVV10's own forces, with a cutoff of 400 eV and VASP's standard PAW datasets for most non-metals. Those settings also gave the vibrations, and leave multiple bonds such as N₂'s about 1% too long. Energies are single points at those structures, with more accurate datasets and a cutoff of 600 eV, in r²SCAN+rVV10, rev-vdW-DF2, PBE0-D3(BJ) and r²SCAN. The last lacks long-range dispersion, and any of them may prefer another site or path than the first's. Spin is assumed to be absent. Energies have no zero-point or thermal term, unless they say so.", "cells": "The film is modelled by 6 periodic cells, with no surface, which were chosen from 8 for a low energy and a wide gap. First the learned potential PET-MAD-S 1.6 quenched them from the melt at a median of about 70 K/ps, with springs to keep hot anions from pairing. r²SCAN, in an earlier build of our DFT code, then aged each by keeping whichever of over 100 local disturbances lowered it, and r²SCAN+rVV10 relaxed it to zero stress. This case tried 5 of them, with their atoms relaxed again in VASP.", "check_against_measurements": "This case has no verdict of its own. r²SCAN+rVV10's medians, with zero-point energy, were compared with measurements by marks that were set beforehand. Plain, melt-quenched amorphous SiO₂ passes, against silica glass. For He, Ne, H₂, O₂, Ar and N₂ the barriers to diffusion are off by 0.11 eV (14%) on average, and the permeabilities, at 200 to 1,000 °C, by a factor of 5. With Kr too, the permeabilities' activation energies are off by 0.16 eV (19%). Ar's barriers are too high, and O₂'s and N₂'s too low. SiO₂ of ordinary density that was built by bond switching is too open: its permeabilities are about 30 times too high, and their activation energies just miss their mark of 25%. A looser set of four barriers to diffusion, whose real films may differ from these cells, is off by 44%, and misses its mark of 35%. He's in amorphous ZrSiO₄ is within 1%, and water's is too low by under 10% in SiO₂ and by about a quarter in porous SiCOH, but H₂'s in hydrogenated carbon is six times too high. Against membranes that probably have pores or defects, with no mark, the activation energies of He and H₂ in SiC:H are six to eight times too high, and in the most methylated SiCOH, He's is about 20% too high and CO₂'s a third of the measured one. So a deposited film may pass a gas far more easily than these cells do.", "known_errors": "These are of the barrier to permeation in r²SCAN+rVV10, with percentages of the values' mean size. A case's cells scatter by 0.42 eV (37%) on average, as a standard deviation, so a median of five is itself rough. In cells of 22 films, nearly all of light elements, eight k-points or single points in a second code (our DFT code) each moved it by under 0.01 eV (under 1%) on average. Relaxing at the final settings moved it by 0.02 eV (1%), mostly through one cell that fell by a fifth. In the learned potential, eight copies of the cell with one molecule lowered it by 0.04 eV (3%) on average, and by up to 0.12 eV, in the 20 that converged. A harder search from another seed gave the same value, to 0.03 eV, in 24 of 28 cells, a lower one in two, a higher one in one, and no path in one. ", "film_alone": {"atoms_in_a_cell": {"Al": 28, "Hf": 14, "O": 70}, "density_g_per_cm3": 5.81, "median_gap_at_Γ_eV": {"r²SCAN+rVV10": 4.54, "rev-vdW-DF2": 3.98, "PBE0-D3(BJ)": 6.43, "r²SCAN": 4.63}}, "definitions": "A cell's path is the lowest that was found on which the gas can go on without end, in any one direction, through the periodic film. A window is a narrow place between two voids, and a top is a maximum of the energy along a path. The barrier to permeation is the highest top's energy minus the free gas's, and is negative where the whole path lies below that. The barrier to diffusion is that top's energy minus the cell's lowest site's, for a gas that has come to equilibrium among the sites. The gas has to stay whole, with no new covalent bond, though it may bind to a metal's ion, and H₂O, NH₃, HF and H₂ to any cation. Nothing here includes pinholes, cracks, grain boundaries, pores wider than a cell or transport after a reaction, any of which can carry far more in a real film. The potential searched the windows, dropping any hop in which the gas reacts, and it alone shows that a path joins up. DFT converged those of its tops that could be the highest, and their rivals, and then relaxed to both sides of the highest. A ring is a loop of the film's bonds at that top. The gas is followed in straight lines from the top to the minima on both sides, and may cross the smallest ring well before or after the top, which counts only if that ring is still whole. A larger ring is also named if one was found around the gas at the top. A top's lowest vibration is taken for the one along the path, and is left out. The gas's vibrations are harmonic, with the film held. One whose force constant is negative or under 0.05 eV/Å² is listed as soft, and is raised to that wherever it's used. The film's strain energy is that of its atoms as they stand, with the gas taken away, minus the relaxed film's. Two of the film's atoms count as bonded up to 0.33 Å beyond their covalent radii's sum, but not a metal to a metal, Si or Ge, nor two cations that only share an edge. A bond is listed as broken or made only if their distance also changes by more than 0.5 Å.", "cells_with_a_value": 2, "doubts": ["Some of these results are doubtful; see the notes after them."], "median_barrier_to_permeation_eV": {"r²SCAN+rVV10": 1.62, "rev-vdW-DF2": 1.84, "PBE0-D3(BJ)": 1.68, "r²SCAN": 1.89}, "methods_with_dispersion_agree_on_that": {"on_the_sign": true, "spread_eV": 0.22, "as_a_percent_of_r²SCAN+rVV10's": 14}, "median_barrier_to_diffusion_eV": {"r²SCAN+rVV10": 2.56, "rev-vdW-DF2": 2.62, "PBE0-D3(BJ)": 2.46, "r²SCAN": 2.53}, "r²SCAN+rVV10's_medians_with_the_gas's_zero-point_energy_eV": {"permeation": 1.75, "diffusion": 2.58}, "rough_permeability": {"about": "By transition-state theory at each cell's highest top alone: (kT/h) × (q_top/q_gas) × exp(−E/kT) × L²/(3V) ÷ RT. E is the barrier to permeation with no zero-point energy, L the path's repeat and V the cell's volume. q_top is the partition function of the gas's vibrations there, less the lowest, and q_gas the free ideal gas's in a unit volume, both from the bottoms of their wells. Every method takes r²SCAN+rVV10's vibrations. For a dilute gas, the flux through a film is this times the difference in pressure, divided by the thickness. It leaves out other paths and tops, tunnelling, the film's own motion and any change in the film on heating. It's therefore uncertain by a power of ten at best, and by many where the barrier is high, the film is cold or the cells differ. At 25 °C the median cell's lowest site would be half full at about 1e-1 Pa, above which the gas isn't dilute and this may not hold.", "median_log10_of_mol_per_m_s_Pa": {"25 °C": {"r²SCAN+rVV10": -45.1, "rev-vdW-DF2": -48.8, "PBE0-D3(BJ)": -46.0, "r²SCAN": -49.5}, "200 °C": {"r²SCAN+rVV10": -34.5, "rev-vdW-DF2": -36.9, "PBE0-D3(BJ)": -35.1, "r²SCAN": -37.3}, "400 °C": {"r²SCAN+rVV10": -29.1, "rev-vdW-DF2": -30.8, "PBE0-D3(BJ)": -29.6, "r²SCAN": -31.1}}, "r²SCAN+rVV10's_in_each_cell": {"25 °C": [-39.7, -50.4], "200 °C": [-31.2, -37.8], "400 °C": [-26.8, -31.5]}}, "by_cell": {"cell 1": {"search": "The potential tried 71 windows and relaxed 33 hops among 40 sites, in 30,111 force calls. The path repeats after 11.0 Å. DFT was run at 7 of its 10 tops, and at 5 of rival paths.", "highest_top": {"energy_above_the_free_gas_eV": {"r²SCAN+rVV10": 1.3, "rev-vdW-DF2": 1.52, "PBE0-D3(BJ)": 1.36, "r²SCAN": 1.57}, "r²SCAN+rVV10": {"it_is": "a converged saddle", "zero-point_energy_above_the_free_gas's_eV": 0.13, "gas's_wavenumbers_per_cm": [390, 630, 810, 920, 1190, 1590, 2200, 3740], "gas's_bonds_Å": [0.967, 1.05], "nearest_contacts_Å": "H···O 1.30, H···O 1.98, O···Hf 2.20, H···Al 2.27, H···Al 2.29, H···O 2.34", "gas's_Bader_charge": -0.06, "from_its_centre_to_the_untouched_film's_nearest_atom_Å": 1.73, "film's_largest_move_Å": "O 0.53", "film's_strain_energy_eV": 1.46, "film's_bonds_changed": "none", "gas's_atoms_from_its_centre_Å": "O 0.01 0.00 -0.07; H -0.36 -0.76 0.40; H 0.17 0.72 0.68", "film's_atoms_within_4_Å_of_that_centre": "O 0.38 -1.98 -0.97; Hf 0.14 -0.26 -2.25; O 0.35 1.65 1.58; Al -2.09 1.02 -0.63; O -0.64 2.07 -1.10; O -2.17 0.55 1.08; Al 1.76 -1.75 0.13; O 1.80 -0.83 1.62; O -1.96 -0.35 -1.81; Al 0.93 2.78 0.11; Al -1.28 1.47 2.29; O 1.91 0.56 -2.35; Al 2.02 1.04 2.09; O 2.51 1.89 0.51; O -1.80 -1.85 2.28; Al -0.63 -3.39 -0.79; O 3.18 -1.31 -0.81; Al -3.11 -1.00 1.48; O -1.06 0.39 3.64; O -0.75 0.96 -3.69; O -3.78 -1.14 -0.19; O 1.82 -3.48 0.54; O 0.37 -1.74 -3.54"}}, "barrier_to_diffusion_eV": {"r²SCAN+rVV10": 2.12, "rev-vdW-DF2": 2.14, "PBE0-D3(BJ)": 2.01, "r²SCAN": 2.09}, "the_step_across_that_top_in_r²SCAN+rVV10": {"gas's_move_Å": 0.8, "film's_largest_move_Å": 0.5, "top_above_the_minima_on_its_two_sides,_at_the_relaxations'_settings_eV": [0.08, 0.15]}}, "cell 5": {"search": "The potential tried 72 windows and relaxed 31 hops among 50 sites, in 30,876 force calls. The path repeats after 10.9 Å. DFT was run at 2 of its 11 tops, and at 5 of rival paths.", "highest_top": {"energy_above_the_free_gas_eV": {"r²SCAN+rVV10": 1.95, "rev-vdW-DF2": 2.17, "PBE0-D3(BJ)": 2.0, "r²SCAN": 2.2}, "r²SCAN+rVV10": {"it_is": "a converged saddle", "zero-point_energy_above_the_free_gas's_eV": 0.12, "gas's_wavenumbers_per_cm": [410, 430, 500, 1250, 1400, 1560, 2460, 3230], "gas's_bonds_Å": [0.991, 1.035], "nearest_contacts_Å": "H···O 1.45, H···O 1.73, H···Al 1.93, H···O 2.10, H···Hf 2.14, H···Al 2.18", "gas's_Bader_charge": -0.08, "from_its_centre_to_the_untouched_film's_nearest_atom_Å": 1.72, "film's_largest_move_Å": "O 0.74", "film's_strain_energy_eV": 1.72, "film's_bonds_changed": {"broken": {"Hf–O": 1}, "made": {"Al–O": 1}}, "gas's_atoms_from_its_centre_Å": "O 0.03 0.02 0.06; H -0.56 0.56 -0.59; H 0.14 -0.83 -0.43", "film's_atoms_within_4_Å_of_that_centre": "Hf 2.06 0.05 -0.78; Al -1.18 -1.85 0.54; O -1.57 1.61 -0.61; O 0.55 -2.21 0.52; O 0.83 -0.19 -2.31; O -2.10 -1.06 -0.77; O 1.45 2.12 -0.36; Al -0.18 2.59 0.11; Al -2.62 0.44 0.39; O -2.17 -0.80 1.66; O 2.74 -0.55 1.09; O -0.19 2.64 1.87; Hf 1.97 -2.30 1.94; O -2.83 1.79 1.67; O 3.12 -1.58 -1.42; Al -2.61 -1.73 -2.30; Al -1.61 2.09 2.86; O -1.01 0.65 3.73; O -1.70 -3.24 1.46; O 3.76 1.10 -0.75"}}, "barrier_to_diffusion_eV": {"r²SCAN+rVV10": 3.0, "rev-vdW-DF2": 3.1, "PBE0-D3(BJ)": 2.91, "r²SCAN": 2.97}}}, "notes_on_the_results": {"doubts": ["The gas broke up or bonded to the film in 326 of the learned potential's 832 relaxations to a site, and in r²SCAN+rVV10's runs at 6 of 38 sites and tops. Those runs are left out. Many starts force it into tight places, so that share isn't a likelihood. Such a reaction could hold it more tightly, or carry it through in another form. A path also has to go round any hop in which it reacts, which can make the barrier far higher.", "There is no value in cell 2. The learned potential found no endless path on which the gas that it was shown stays whole, so DFT had none to try.", "There is no value in cell 3. r²SCAN+rVV10 was run at 2 of the proposed tops, which left no path whose highest top it had converged. The gas reacted at 2.", "There is no value in cell 4. r²SCAN+rVV10 was run at 3 of the proposed tops, which left no path whose highest top it had converged. The gas reacted at 2.", "A cell with no path may be one of the higher ones, which would leave the medians too low.", "At cell 1's lowest site, the film has settled 0.05 eV below its first form, even with the gas taken out, so that energy counts from the settled film.", "In r²SCAN+rVV10 the gas reacts with the film on its way down from cell 5's highest top. That top is still counted, but the gas wouldn't stay whole on that path."]}, "run_times": ["r²SCAN+rVV10 relaxation and vibrations of the free gas, in VASP (3 atoms): 507 s on 16 vCPUs (Intel Xeon).", "single points in r²SCAN+rVV10, then rev-vdW-DF2, then r²SCAN, then PBE0-D3(BJ), in VASP, 14 runs (3 to 115 atoms): 158 to 2,718 s each on 16 vCPUs (AMD EPYC, Intel Xeon).", "r²SCAN+rVV10 relaxation of the film alone, in VASP, 10 runs (112 atoms): 220 to 1,388 s each on 16 vCPUs (AMD EPYC, Intel Xeon).", "the search for sites and paths with the learned potential PET-MAD-S 1.6, 5 runs (115 atoms): 1,958 to 5,496 s each on 16 vCPUs (AMD EPYC).", "r²SCAN+rVV10 relaxation of the gas at a site, in VASP, 14 runs (115 atoms): 167 to 349 s each on 16 vCPUs (AMD EPYC, Intel Xeon).", "r²SCAN+rVV10 search for the saddle at a top, in VASP, 24 runs (115 atoms): 373 to 3,065 s each on 16 vCPUs (AMD EPYC, Intel Xeon).", "r²SCAN+rVV10 relaxations from both sides of the highest top, in VASP, 2 runs (115 atoms): 582 to 900 s each on 16 vCPUs (AMD EPYC).", "single points in r²SCAN+rVV10, in VASP, 7 runs (112 atoms): 320 to 453 s each on 16 vCPUs (AMD EPYC, Intel Xeon).", "r²SCAN+rVV10 vibrations of the gas in the held film, in VASP, 7 runs (115 atoms): 986 to 1,518 s each on 16 vCPUs (AMD EPYC)."]}